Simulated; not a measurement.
{"formula": "AgNbTeO6", "space_group": "P-31c", "property": "band gap under pressure", "method": {"name": "r²SCAN, from cells of slightly less and more volume with the shape and atoms relaxed, at 0 K", "program": "dft", "known_error": "In our tests of r²SCAN on nine mostly stiff crystals without moments, the gap's dE/d ln V was on average 1.0 eV from the measured one and its dE/dP 7 meV per GPa, though a soft crystal's error per GPa can be many times that."}, "notes": ["The slopes leave out spin–orbit coupling, which can change them.", "The remaining notes are on the crystal's structure and ground state.", "r²SCAN puts Cu's and Ag's filled d levels too high, so such a compound's gap is typically 0.8 to 1.5 eV too narrow, and can close."], "values": {"gap_slope_with_pressure_meV_per_GPa": -83.2, "gap_slope_with_log_volume_eV": 4.77, "least_direct_gap_slope_with_log_volume_eV": 4.41, "hydrostatic_bulk_modulus_GPa": 57.4}, "structure": {"cell": {"a": 5.298, "c": 10.131}, "sites": [["Ag", "2b", 0, 0, 0], ["Nb", "2c", "1/3", "2/3", 0.25], ["Te", "2d", "2/3", "1/3", 0.25], ["O", "12i", 0.0096, 0.3876, 0.6441]], "relaxed_in": "r²SCAN", "starting_structure": "a calculated one from the Alexandria database"}, "ground_state": {"method": "r²SCAN", "program": "dft", "energy_above_hull_meV_per_atom": 37, "band_gap_eV": 0.88, "band_gap_with_spin_orbit_eV": 0.85, "magnetic_order": "none"}, "notes_on_the_results": {"notes": ["With 2% less and more volume (steps of 0.02 in ln V), and the shape and atoms relaxed, the pressure changes by +1.24 and −1.06 GPa, which is a bulk modulus of 57.4 GPa. Each 1% of volume changes a by 0.07% and c by 0.85%.", "The r²SCAN gap changes by −93 meV when squeezed and by +98 meV when stretched, so dE/d ln V is 4.77 eV and dE/dP is −83.2 meV per GPa.", "The least direct gap changes by −86 meV when squeezed and by +91 meV when stretched, so its dE/d ln V is 4.41 eV and its dE/dP is −76.9 meV per GPa."]}, "run_times": {"this_property": ["r²SCAN relaxation in a fixed cell, 5 runs (18 atoms, 196 k-points): from 8 s (2 steps) to 14 s (4 steps) on 16 vCPUs (AMD EPYC), summing to 54 s.", "r²SCAN single point with band energies (18 atoms, 144 k-points, bands at 31 k-points): 7 s on 16 vCPUs (AMD EPYC).", "r²SCAN single point with band energies, 2 runs (18 atoms, 108 k-points, bands at 31 k-points): 19 s each on 4 vCPUs (AMD EPYC).", "Together these used 19 vCPU-minutes."]}}